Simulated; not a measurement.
{"formula": "SiC", "space_group": "P6_3mc", "property": "point defect", "of": {"defect": "Er on C's site", "site": ["C", "2a", 0, 0, 0.1874]}, "method": {"name": "HSE06 supercell at one k-point, with the atoms relaxed from where r²SCAN left them after a search in PBEsol, and corrected for its size, with r²SCAN's changes of energy in a larger supercell of 184 atoms, with the 4f electrons of Er held in the core, as many as Er³⁺ has", "program": "VASP 6.6.1, with our DFT code for the band gap and the permittivities, and pydefect 0.10.1 for the correction", "known_error": "This sort of defect wasn't checked systematically, but donors' levels deeper than 0.1 eV were 0.3 eV from measured ones on average, and anion vacancies' 0.5 eV; any level at which the 4f shell of Er gains or loses an electron is missing, and so is any charge that needs one; those tests had no larger supercell and no relaxation in the hybrid. This method failed a later check on impurities of many sorts, though it would have passed without the cases in Ge. It missed 11 of 52 measured levels, and we allowed at most a fifth. With each missed one put at a band edge, it was off by 17% of the gap on average, and a guess of mid-gap by 24%. That leaves out 54 more, which it hadn't settled or hadn't been run for. Of the 33 in hosts other than Ge it missed 2, and was off by 9%, against that guess's 24%."}, "notes": ["An element's sites are numbered in the order in which the structure lists them.", "The remaining notes are on the crystal's structure and ground state.", "A crystal with this formula and space group has been made, but this one began from another, predicted structure, and needn't have the same arrangement of atoms.", "The gap in r²SCAN is typically 20 to 30% too narrow, by our tests."], "caution": "Some of these results are doubtful; see the notes after them.", "values": {"stable_charges": null, "transition_levels": null}, "structure": {"cell": {"a": 3.078, "c": 10.076}, "sites": [["Si", "2a", 0, 0, 0], ["Si", "2b", "1/3", "2/3", 0.2501], ["C", "2a", 0, 0, 0.1874], ["C", "2b", "1/3", "2/3", 0.4381]], "relaxed_in": "r²SCAN", "starting_structure": "a calculated one from the Alexandria database"}, "ground_state": {"method": "r²SCAN", "program": "our DFT code", "energy_above_hull_meV_per_atom": 0, "magnetic_order": "none"}, "notes_on_the_results": {"notes": ["Charges from +3 to −1 were calculated, in a supercell of 96 atoms whose images lie 10.1 Å apart. There, at one mean-value k-point, away from Γ, VASP relaxed 43 defect structures with PBEsol, and then, with r²SCAN, the best at each charge that the defect held. A relaxation stops, often at its first step in the second functional, once it is predicted to gain under 4 meV more in the first or 8 meV in the second, and that gain is counted. One that runs out of steps may have up to 50 meV left. The size correction (after Kumagai and Oba) uses a static permittivity of 9.8 to 10.4 by axis. Each of two sites of C had its own search through the charges. The numbers here are for the site C1, on which the defect costs least in r²SCAN, to within 0.05 eV, at a charge of +1.", "VASP then relaxed the perfect cell and five of the defect's structures in HSE06, on the same lattice. The perfect cell's atoms hardly moved. The valence-band top is the perfect cell's highest level, moved by r²SCAN's step from its k-point to the true top, and the gap of 3.1 eV is HSE06's by our DFT code.", "With r²SCAN, VASP also relaxed the states that are stable or nearly so in a larger supercell, of 184 atoms whose images lie 13.0 Å apart, and corrected them likewise. That changed their energies by −0.07 eV at +3, −0.06 eV at +2, −0.04 eV at +1, +0.01 eV at 0 and −0.16 eV at −1. HSE06 wasn't run in that cell, and its energies at those charges are given the same changes.", "Its levels in HSE06 aren't settled, since not every run finished soundly.", "Counting from the valence-band top, the study from r²SCAN's energies, in the same gap, has (+3/+2) at 1.26 eV; (+2/+1) at 2.08 eV; (+1/−1) at 2.63 eV.", "These further numbers aren't settled. By HSE06's own states, at +3 and −1, (+3/−1) lies 1.07 eV below the conduction-band bottom.", "This defect has settled charges or levels only in r²SCAN, so no other functional confirms them.", "Across a series of dopants on C's site in this crystal, r²SCAN, HSE06 and DD-RSH-CAM mostly agree on the trend of the levels that all three give as values. Among 26 dopants, 612 pairs of those levels have the same charges and lie at least 5% of the gap apart in some functional, and all three put 551 of these pairs in the same order. That leaves out any level that one of them doesn't settle, on which they may agree less. On whether a dopant can turn positive, negative, both or neither anywhere in the gap, they agree for 20 of the 24 whose stable charges all three give."]}, "run_times": {"this_property": ["Our DFT code, r²SCAN single point (8 atoms, 192 k-points): 10 s on 4 vCPUs (Intel Xeon).", "Our DFT code, HSE06 single point with band energies (8 atoms, 192 k-points, bands at 2 k-points): 10 s on 16 vCPUs (Intel Xeon).", "Our DFT code, r²SCAN single point with band energies (8 atoms, 300 k-points, bands at 4 k-points): 7 s on 4 vCPUs (Intel Xeon).", "Our DFT code, r²SCAN DFPT Γ-point phonons, permittivity and Born charges with their ground state (8 atoms, 192 k-points, further k-points of its own for the field's response): 13 s on 16 vCPUs (Intel Xeon).", "pydefect, finite-size charge corrections, 56 runs: 2 to 3 s each on 4 vCPUs, summing to 1.9 min.", "Its runs, timed or not, include those on the perfect crystal, and the semilocal search for the defect's structures."]}}